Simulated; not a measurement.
{"formula": "Sr2ZrIrO6", "space_group": "I4/m", "property": "electronic permittivity and Born charges", "method": {"name": "HSE06 perturbation theory, with the ions held, on the structure from r²SCAN, in its magnetic order", "program": "dft", "known_error": "In our tests of HSE06 on 15 magnetic insulators, beside four in which it gave no value or didn't finish, the electronic permittivity was typically 6% from the measured one, and no crystal's mean error was much over 10%, except in two compounds of Eu, whose values were 20 and 51% too high, but no tested crystal had a moment on a 4d or 5d metal."}, "notes": ["HSE06, or a U, can also open a gap in a crystal that is really a metal, and an insulator's response then doesn't apply to it.", "The structure's stability wasn't tested in HSE06.", "The remaining notes are on the crystal's structure and ground state.", "Without a U, r²SCAN can turn an insulating oxide or halide with moments into a metal.", "The magnetic orders were compared without spin–orbit coupling, which is strong on Ir, and can change which is lowest.", "r²SCAN can give a metal moments that are too large, or that the real one lacks, and can choose the wrong order."], "caution": "Some of these results are doubtful; see the notes after them.", "structure": {"cell": {"a": 5.663, "c": 8.141}, "sites": [["Sr", "4d", 0, 0.5, 0.25], ["Zr", "2a", 0, 0, 0], ["Ir", "2b", 0, 0, 0.5], ["O", "4e", 0, 0, 0.2538], ["O", "8h", 0.2142, 0.2959, 0]], "relaxed_in": "r²SCAN", "starting_structure": "a calculated one, made by putting other elements into a structure from the Materials Project or the Crystallography Open Database and relaxing it with the learned potential PET-OMat"}, "values": {"electronic_permittivity": null, "refractive_index": null, "principal_refractive_indices": null, "birefringence": null, "reflectance_below_the_gap": null, "electronic_polarisability_Å3_per_formula_unit": null, "electronic_permittivity_tensor": null, "born_charges_e": null}, "ground_state": {"method": "r²SCAN", "program": "dft", "energy_above_hull_meV_per_atom": 0, "magnetic_order": "ferromagnetic"}, "notes_on_the_results": {"notes": ["The numbers that follow are only as calculated, and are too unsure to count as results. In HSE06 the least direct gap is under our limit of 0.3 eV, below which the response to a field may not be converged.", "Electronic permittivity ε∞, with the ions held: 5.08 in the plane of a and b and 4.70 along c, with a mean of 4.95. Well below the gap and above the vibrations, the mean gives a refractive index of 2.226, and the birefringence is 0.085, with the lower index for a field along c.", "Born charges in e, as means over directions: Sr +2.56, Zr +6.74, Ir +4.10 (principal values +2.71, +4.80 and +4.80), O1 −2.49 (principal values −4.35, −1.56 and −1.56), O2 −2.75 (principal values −5.00, −1.80 and −1.44).", "The crystal has no gap in r²SCAN, and a separate run found one of 0.24 eV in HSE06. That gap is from a start with the d or f orbitals filled another way, which ends 2 meV per atom below the usual start, with no atom moved. That gap is without spin–orbit coupling, which could narrow or close it. A run from such a start needn't keep the magnetic order.", "The response's own runs had only the usual start, so they may be in a higher state than the one that has that gap.", "Where the gap without exact exchange is narrow or closed, as it is here, HSE06's electronic permittivity can be far off.", "The remaining notes are on the crystal's structure and ground state.", "The Ir ions lie on a symmetry axis and, by a rough count from the net moment, may have their d level partly filled. Uniform strains that split it led to no clearly lower state, but no run started from a Jahn–Teller distortion that alternates from ion to ion. So r²SCAN could have missed a gap that needs such a distortion, or an order of the orbitals or charges.", "Spin–orbit coupling takes the ground state's largest spin moment from 0.46 to 0.15 μB."]}, "run_times": {"this_property": ["HSE06 single point (10 atoms, 4×4×4 k-mesh, spin-polarised): 19 s on 16 vCPUs (AMD EPYC).", "HSE06 DFPT permittivity and Born charges with their ground state (10 atoms, 4×4×4 k-mesh, 6×6×6 k-mesh for the field's response in a reduced basis, 288-point k-mesh for the sum of the electric susceptibility, 3×3×3 k-mesh for the exact exchange in that response, spin-polarised): 13 min on 32 vCPUs (AMD EPYC).", "Together these used 6.9 vCPU-hours."]}}